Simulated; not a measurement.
{"step": "CH2NH2* → CH2NH* + H*", "face": "D0₂₃-ZrAl₃(110)", "about": "Part of a network of reactions for the thermal atomic layer deposition of ZrAl3 on itself. The slab was cut from the crystal at rev-vdW-DF2's lattice (a = 4.007, c = 17.296 Å), and is 8.6 Å thick, with its lowest 57% of atoms held and Al outermost. In rev-vdW-DF2 it had the lowest surface energy of 26 endings of 5 low-index faces that aren't polar, each in its smallest cell, at chemical potentials midway between those of the film's equilibria with its two neighbouring solids. In rev-vdW-DF2's tests of this slab with Cl, CO and an adatom, a finer k-mesh than the energies' moved an energy of adsorption by up to 0.03 eV (1.9%), a wider cell (where the site was the same) by 0.01 eV (0.7%), and more held layers by 0.05 eV (3.6%), where the percentages are of those energies' mean size. The film is taken to be this form of the crystal, though it may grow in another, or be amorphous.", "method": "Plane-wave PAW DFT in our DFT code. rev-vdW-DF2 made the structures and vibrations, from starts that learned potentials proposed, and r²SCAN+rVV10, optB88-vdW and RPBE are single points on those structures. optB88-vdW is close kin to rev-vdW-DF2, so their agreement shows little, and RPBE has no dispersion, so it binds large fragments too weakly. A star marks what is adsorbed. Each fragment is alone in its cell on a clean face, where a film that grows is crowded and rough. Energies are electronic, with no zero-point energy unless they say so. The slab is Al66Zr18, with its lowest 48 atoms held, in a cell of 1.47 nm² by 25 Å, with a dipole correction. Its k-mesh is 2×2 shifted for structures and 3×3 shifted for energies, which are extrapolated from a Gaussian smearing of 0.2 eV. Each energy had a search for lower electronic states. rev-vdW-DF2's also tested for a magnet, and the other methods have spin only where it found one. Wavenumbers are with the slab held still, so by the reduced mass the stretch of a bond to one of its atoms is too low, by up to about half where that atom is much the lighter. Reactants and products are each at their lowest found, and apart, from runs that aren't among those timed here. Atoms count as bonded within 1.22 times the sum of their covalent radii plus 0.1 Å, and hollows of different stacking aren't told apart.", "search": "The learned potential PET-MAD began 18 scans and 40 guesses with the bonds half made, and refined the lowest, which it also tried at 24 other places. Another learned potential climbed from 32 copies of the lowest tops. DFT tried 4 of the lowest paths, and a lower one may exist. Moves between sites and conformers are taken to be faster than the step. One calculator jumped between all these structures, which is the likely cause of any warning on its trajectory's energy.", "known_errors": ["Against 15 barriers of small molecules on Ru, Rh, Ir and NiAl, derived from measurements (three are those of functionals that match molecular beams, one of them RPBE), the mean absolute error was 0.41 eV (46% of the mean size) in rev-vdW-DF2, 0.50 (55%) in r²SCAN+rVV10, 0.35 (39%) in optB88-vdW and 0.16 (18%) in RPBE. On average rev-vdW-DF2 put the 7 from the gas 0.56 eV (77%) too low, the 5 splittings on the surface 0.29 eV (31%) too low and the 3 recombinations 0.28 eV (22%) too high. In rev-vdW-DF2, 29 differences between them of over 0.2 eV (0.87 on average) were 58% off, and 86% had the right sign. So rev-vdW-DF2 missed our pass mark (0.2 eV and 25%, with differences under 50% off and 85% right in sign). RPBE met it. Trends between faces are barely tested. No measured case had a halogen, a precursor or a large ligand, or was on Mo or a silicide.", "A random 162 steps were searched again on PET-MAD alone, about three times as hard and from another seed. In rev-vdW-DF2 its top was over 0.1 eV lower (about 14% of a typical barrier) in 24, and that much higher in 11. Only 10 of the lower ones were converged saddles that lead to the products, and those were at most 0.5 eV lower.", "As a test of the program alone, VASP made r²SCAN+rVV10 single points on the same structures for 1099 steps of smaller fragments without spin. Its barriers differed from our DFT code's by a mean 0.004 eV (0.6% of their mean size), and by at most 0.03."], "outcome": "The top is a saddle that was converged on DFT's forces, with a negative curvature along its mode. DFT relaxations from its two sides gave the structures before and after it. Those could stop at 0.05 eV/Å, so either may be a shelf and no true minimum.", "top_above_the_reactants_eV": {"rev-vdW-DF2": 1.39, "r²SCAN+rVV10": 1.52, "optB88-vdW": 1.42, "RPBE": 1.62, "range": "0.23 eV, 15% of their mean size (0.13 eV without RPBE)"}, "reaction_energy_eV": {"rev-vdW-DF2": 0.26, "r²SCAN+rVV10": 0.34, "optB88-vdW": 0.22, "RPBE": 0.49, "range": "0.27 eV, 82% of their mean size (0.12 eV without RPBE)", "signs": "agree"}, "rates": {"about": "By transition-state theory, at kT/h over the highest in free energy of the top and the two sides, with no tunnelling, diffusion or count of equivalent paths. Where two fragments meet, a constant is per site, and is to be multiplied by both coverages. The adsorbate's atoms vibrate harmonically on a rigid slab, with imaginary modes and those under 50 cm⁻¹ raised to that, which understates the entropy of what is loosely bound.", "°C": [200, 300, 400], "forward": {"rev-vdW-DF2_zero_point_change_to_the_top_eV": -0.22, "rev-vdW-DF2_prefactor_over_the_top_at_300_°C_per_s": "4.4e+12", "log10_rate_constant_per_s": {"rev-vdW-DF2": [0.2, 2.4, 4.0], "r²SCAN+rVV10": [-1.3, 1.2, 3.0], "optB88-vdW": [-0.2, 2.1, 3.7], "RPBE": [-2.2, 0.4, 2.3], "range": [2.4, 2.0, 1.7], "range_without_RPBE": [1.5, 1.2, 1.0]}}, "backward": {"rev-vdW-DF2_zero_point_change_to_the_top_eV": -0.03, "rev-vdW-DF2_prefactor_over_the_top_at_300_°C_per_s": "1.1e+13", "log10_rate_constant_per_s": {"rev-vdW-DF2": [1.3, 3.4, 4.9], "r²SCAN+rVV10": [0.8, 3.0, 4.5], "optB88-vdW": [0.5, 2.8, 4.3], "RPBE": [1.4, 3.5, 5.0], "range": [0.9, 0.7, 0.7], "range_without_RPBE": [0.8, 0.6, 0.6]}}}, "in_rev-vdW-DF2": {"apart": {"CH2NH2*": "C to 1 Al; N to 1 Al", "CH2NH*": "C to 1 Al; N to 1 Al and 1 Zr", "H*": "H to 2 Al"}, "along_the_path": {"before": {"eV_against_the_top_on_the_structures_mesh": -1.02, "parting_N4–H5_Å": 1.03, "bonded": "C to 1 Al; N to 1 Al"}, "top": {"eV_against_the_top_on_the_structures_mesh": 0.0, "parting_N4–H5_Å": 1.46, "bonded": "C to 1 Al; N to 1 Al and 1 Zr; H to 1 Zr"}, "after": {"eV_against_the_top_on_the_structures_mesh": -0.89, "parting_N4–H5_Å": 2.57, "bonded": "C to 1 Al; N to 1 Al and 1 Zr; H to 2 Al and 1 Zr"}}, "at_the_top": {"bonds_to_the_slab_Å": {"C1–Al(s)": [2.03], "N4–Al(s)": [1.98], "N4–Zr(s)": [2.63], "H5–Zr(s)": [2.06]}, "own_bonds_Å": {"C1–H2": 1.1, "C1–H3": 1.11, "C1–N4": 1.5, "N4–H6": 1.03}, "bader_charge_e": -1.51, "bader_charges_e": {"C1": -0.33, "H2": -0.0, "H3": -0.01, "N4": -1.29, "H5": -0.23, "H6": 0.34}, "work_function_eV": {"clean": 4.21, "with_it": 3.99}, "d_band_centre_of_the_bonded_atoms_when_clean_eV": 1.24, "largest_move_of_a_slab_atom_Å": 0.25, "wavenumbers_cm-1": "1207i 163 215 239 420 503 569 635 893 928 1056 1142 1219 1397 1404 2891 2952 3259", "structure_Å": "C1 0.00 0.00 1.70; H2 0.28 -0.57 2.60; H3 -0.21 1.05 1.99; N4 -1.22 -0.59 1.06; H5 -2.03 0.50 0.52; H6 -1.98 -0.75 1.73; Al(s) 1.32 -0.13 0.16; Zr(s) -1.37 0.27 -1.42; Al(s) -0.86 -2.26 0.05"}}, "run_times": ["a search for a fragment's poses with the learned potential PET-MAD (90 atoms): 123 s on 16 vCPUs (AMD EPYC).", "a search for a step's saddles with the learned potential PET-MAD (90 atoms): 521 s on 16 vCPUs (AMD EPYC).", "rev-vdW-DF2 search for a saddle and its ends in our DFT code, with the learned potential PET-MAD choosing the steps, 2 runs (90 atoms): 305 to 644 s each on 16 vCPUs (AMD EPYC).", "rev-vdW-DF2 relaxation of a slab in our DFT code (84 atoms): 34 s on 16 vCPUs (Intel Xeon).", "rev-vdW-DF2 single point on a slab in our DFT code, with a search for lower electronic states, 3 runs (84 to 90 atoms): 63 to 272 s each on 16 vCPUs (AMD EPYC, Intel Xeon).", "r²SCAN+rVV10 single point on a slab in our DFT code, with a search for lower electronic states, 2 runs (84 to 90 atoms): 99 to 114 s each on 16 vCPUs (AMD EPYC).", "optB88-vdW single point on a slab in our DFT code, with a search for lower electronic states, 2 runs (84 to 90 atoms): 56 to 62 s each on 16 vCPUs (AMD EPYC, Intel Xeon).", "RPBE single point on a slab in our DFT code, with a search for lower electronic states, 2 runs (84 to 90 atoms): 31 to 59 s each on 16 vCPUs (AMD EPYC, Intel Xeon).", "searches for saddles and their ends with a learned potential, and not DFT (90 atoms): 16 s on one shared H100.", "rev-vdW-DF2 force constants of an adsorbate by finite differences in our DFT code (90 atoms): 872 s on 16 vCPUs (Intel Xeon)."]}